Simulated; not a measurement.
{"formula": "NdMnO3", "space_group": "Pnma", "property": "band gap and magnetic moments under pressure", "method": {"name": "r²SCAN+U (U = 1.7 eV on Mn), from cells of slightly less and more volume with the shape and atoms relaxed, at 0 K", "program": "our DFT code", "known_error": "In our tests of r²SCAN on nine mostly stiff crystals without moments, the gap's dE/d ln V was on average 1.0 eV from the measured one and its dE/dP 7 meV per GPa, though a soft crystal's error per GPa can be many times that, and those tests say nothing of a magnet's slopes; none of those tests used our PAW files with 4f in the core."}, "notes": ["With 4f held in the core, the band edges are those of the other electrons, and the real crystal may have a 4f level between them.", "The remaining notes are on the crystal's structure and ground state.", "Nd is calculated as trivalent, with its 4f electrons held in the core, so their moment and levels are left out. Its PAW file is pslibrary's, regenerated with an added f projector that was set by agreement with VASP.", "In our tests on oxides, the gap in r²SCAN with a U missed measured ones by 0.5 eV on average, and was about as often too wide as too narrow.", "r²SCAN+U can choose the wrong magnetic order, or give one to a crystal that really has none."], "values": {"gap_slope_with_pressure_meV_per_GPa": -56.7, "gap_slope_with_log_volume_eV": 8.36, "least_direct_gap_slope_with_log_volume_eV": 7.96, "log_moment_slope_with_log_volume": 0.15, "hydrostatic_bulk_modulus_GPa": 147}, "structure": {"cell": {"a": 5.852, "b": 7.594, "c": 5.436}, "sites": [["Nd", "4c", 0.071, 0.25, 0.4854], ["Mn", "4a", 0, 0, 0], ["O", "4c", 0.4769, 0.25, 0.5907], ["O", "8d", 0.1838, 0.5456, 0.7145]], "relaxed_in": "r²SCAN+U (U = 1.7 eV on Mn)", "starting_structure": "a measured one from the Crystallography Open Database"}, "ground_state": {"method": "r²SCAN+U", "program": "our DFT code", "energy_above_hull_meV_per_atom": 0, "band_gap_eV": 0.18, "magnetic_order_without_4f_moments": "ferromagnetic"}, "notes_on_the_results": {"notes": ["With 1% less and more volume (steps of 0.01 in ln V), and the shape and atoms relaxed, in the same magnetic order, the pressure changes by +1.51 and −1.44 GPa, which is a bulk modulus of 147 GPa. Each 1% of volume changes a by 0.66%, b by 0.09% and c by 0.24%.", "The r²SCAN+U gap changes by −84 meV when squeezed and by +83 meV when stretched, so dE/d ln V is 8.36 eV and dE/dP is −56.7 meV per GPa.", "The least direct gap changes by −80 meV when squeezed and by +80 meV when stretched, so its dE/d ln V is 7.96 eV and its dE/dP is −54.0 meV per GPa.", "The integral of the spin density's size, which is 0.84 μB per atom, changes by −0.15% when squeezed and by +0.15% when stretched, so d ln m/d ln V is 0.15. The net moment doesn't change.", "The remaining notes are on the crystal's structure and ground state.", "The gap depends on the magnetic order: on the k-points of the final runs in r²SCAN+U, an order with opposed spins at +5.6 meV per Mn has a gap about 1.1 eV wider than the given order's."]}, "run_times": {"this_property": ["Our DFT code, r²SCAN+U relaxation in a fixed cell, 6 runs (20 atoms, 160 k-points, spin-polarised): from 22 s (3 steps) to 52 s (5 steps) on 16 vCPUs (AMD EPYC), summing to 3.7 min.", "Our DFT code, r²SCAN+U single point with band energies, 3 runs (20 atoms, 160 k-points, spin-polarised): from 29 s (bands at 117 k-points) to 32 s (bands at 183 k-points) on 16 vCPUs (AMD EPYC), summing to 92 s.", "Together these used 83 vCPU-minutes."]}}